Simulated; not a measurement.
{"formula": "PuNiC2", "space_group": "Amm2", "property": "orbital make-up of the electronic states", "method": {"name": "r²SCAN, with Löwdin's projections of the states", "program": "our DFT code", "known_error": "In our tests on 61 crystals, our DFT code and VASP agreed within 0.05 eV on a centre and 1 point on a share nine times in ten, but another choice of orbitals often changes a share by 10 to 60% of itself, and typically moves a centre by 0.1 eV, or by 0.3 for an early metal's d and 0.7 for a metal's p."}, "notes": ["Our DFT code projects the states on free atoms' orbitals, made orthogonal by Löwdin's method, and our own script averages over energy, so counts and shares are approximate.", "A shell's centre is the mean energy of the middle 80% of its filled states, over all its element's atoms, and its marks are the means around their 10% and 90% points. Its count includes its share of the bonds, so a formally empty shell has one too.", "Energies are from the Fermi level, and states are counted down to −12 eV, or −17 for Pu 6d and C 2p. A shell may have gaps between its marks, so its centre is a mean and needn't be a level. Weight in a distant band can pull a mark far out, and the centre too.", "In reality the 5f states of Pu are much changed by spin–orbit coupling and by correlation, which are left out, so their figures are only a rough guide.", "Densities of states are of both spins, and are converged to about 5%, except beside narrow peaks and in dips. Those at the Fermi level are averaged over about 0.1 eV, so beside a steep edge they take in its tail.", "The rest of the states lies in shells that aren't named, such as most elements' outer s, or in no orbital, as between the atoms. Most metals' empty p shells aren't projected on, so their neighbours' counts and shares take in part of that weight.", "The d shell of Pu is wide enough to take in part of the neighbours' states, so its weight in the filled states and at the Fermi level can be too high.", "The remaining notes are on the crystal's structure and ground state.", "A partly filled 5f shell has several states in r²SCAN, and a calculation can end in one that is up to 0.1 eV per atom above the lowest, with another gap and another ranking of the magnetic orders. In our tests, r²SCAN's volumes for metals with moments on plutonium ran from 6% too small to 10% too large.", "The ground state's moments on plutonium are the spins alone, without the orbital moments that spin–orbit coupling brings. The real moments on plutonium, and their order, may be quite different, and in many such metals they vanish.", "DFT can miss strong correlation in the 5f bands of plutonium, so the real states at the Fermi level may be quite different.", "r²SCAN can give a metal moments that are too large, or that the real one lacks, and can choose the wrong order."], "caution": "The crystal's structure or ground state is in some doubt; see the notes after the results.", "structure": {"cell": {"a": 3.747, "b": 4.53, "c": 5.982}, "sites": [["Pu", "2a", 0, 0, 0], ["Ni", "2b", 0.5, 0, 0.3908], ["C", "4e", 0.5, 0.1518, 0.6996]], "relaxed_in": "r²SCAN", "starting_structure": "a calculated one from the Materials Project"}, "values": {"filled_shells": {"Pu 6d": {"electrons_per_atom": 2.1, "centre_eV": -4.48, "lower_mark_eV": -11.5, "upper_mark_eV": -0.8}, "Pu 5f": {"electrons_per_atom": 5.3, "centre_eV": -1.1, "lower_mark_eV": -2.5, "upper_mark_eV": -0.4}, "Ni 3d": {"electrons_per_atom": 8.6, "centre_eV": -3.01, "lower_mark_eV": -5.4, "upper_mark_eV": -1.7}, "C 2p": {"electrons_per_atom": 3.1, "centre_eV": -5.57, "lower_mark_eV": -10.4, "upper_mark_eV": -2.1}}, "states_at_the_fermi_level_per_eV_per_atom": 0.46, "mean_states_per_eV_per_atom_in_ranges_from_the_fermi_level": {"−1.5 to 0 eV": 1.0, "−0.3 to 0 eV": 0.43, "0 to 0.3 eV": 1.18, "0 to 1.5 eV": 0.66}, "shares_at_the_fermi_level_percent": {"Pu 5f": 56, "Pu 6d": 18, "Ni 3d": 12, "C 2p": 10, "the rest": 4}, "states_at_the_fermi_level_per_eV_per_atom_of_its_element": {"Pu 6d": 0.33, "Pu 5f": 1.03, "Ni 3d": 0.23, "C 2p": 0.093}}, "ground_state": {"method": "r²SCAN", "program": "our DFT code", "energy_above_hull_meV_per_atom": 0, "magnetic_order": "antiferromagnetic"}, "notes_on_the_results": {"notes": ["Within 1.5 eV of the Fermi level the density of states, per eV and atom and averaged over about 0.1 eV, is highest (2.04) at −1.40 eV. It stays above half of that from −1.48 to −1.27 eV. Within 1.5 eV of the Fermi level it is lowest (0.32) at +1.35 eV.", "The remaining notes are on the crystal's structure and ground state.", "Spin–orbit coupling takes the ground state's density of states at the Fermi level from 0.46 to 0.66 per eV per atom. So large a change may come from a sharp peak, and is then unreliable."]}, "run_times": {"this_property": ["Our DFT code, r²SCAN single point with density of states (8 atoms, 500 k-points, 2,916-point k-mesh for the density of states, spin-polarised): 55 s on 16 vCPUs (AMD EPYC)."]}}